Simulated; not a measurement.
{"step": "Ta(N(CH3)2)5(NH3)* → Ta(HN(CH3)2)(N(CH3)2)4(NH2)*", "face": "ε-TaN(10-11)", "about": "Part of a network of reactions for the thermal atomic layer deposition of TaN on itself. The slab was cut from the crystal at rev-vdW-DF2's lattice (a = 5.210, c = 2.913 Å), and is 9.2 Å thick, with its lowest 58% of atoms held and N outermost. In rev-vdW-DF2 it had the lowest surface energy of 12 endings with the film's own formula, of 4 low-index faces that aren't polar, each in its smallest cell. In rev-vdW-DF2's tests of this slab with Cl, CO and an adatom, a finer k-mesh than the energies' moved an energy of adsorption by up to 0.02 eV (0.7%), a wider cell (where the site was the same) by 0.006 eV (0.3%), and more held layers by 0.03 eV (1.1%), where the percentages are of those energies' mean size. Vibrations are taken on a rigid slab, so by the reduced mass the stretch of a bond to one of its N, other than H's, can be a quarter or more too low. The film is taken to be this form of the crystal, though it may grow in another, or be amorphous.", "method": "Plane-wave PAW DFT in our DFT code. rev-vdW-DF2 made the structures and vibrations, from starts that learned potentials proposed, and r²SCAN+rVV10, optB88-vdW and RPBE are single points on those structures. optB88-vdW is close kin to rev-vdW-DF2, so their agreement shows little, and RPBE has no dispersion, so it binds large fragments too weakly. A star marks what is adsorbed. Each fragment is alone in its cell on a clean face, where a film that grows is crowded and rough. Energies are electronic, with no zero-point energy unless they say so. The slab is Ta84N84, with its lowest 98 atoms held, in a cell of 1.96 nm² by 30 Å, with a dipole correction. Its k-mesh is 2×2 shifted for structures and 2×2 shifted for energies, which are extrapolated from a Gaussian smearing of 0.2 eV. Each energy had a search for lower electronic states. rev-vdW-DF2's also tested for a magnet, and the other methods have spin only where it found one. Wavenumbers are with the slab held still, so by the reduced mass the stretch of a bond to one of its atoms is too low, by up to about half where that atom is much the lighter. Reactants and products are each at their lowest found, and apart, from runs that aren't among those timed here. Atoms count as bonded within 1.22 times the sum of their covalent radii plus 0.1 Å, and hollows of different stacking aren't told apart.", "search": "The learned potential PET-MAD began 18 scans and 40 guesses with the bonds half made, and refined the lowest, which it also tried at 24 other places. Another learned potential climbed from 32 copies of the lowest tops. DFT tried 2 of the lowest paths, and a lower one may exist. Moves between sites and conformers are taken to be faster than the step. One calculator jumped between all these structures, which is the likely cause of any warning on its trajectory's energy.", "known_errors": ["Against 15 barriers of small molecules on Ru, Rh, Ir and NiAl, derived from measurements (three are those of functionals that match molecular beams, one of them RPBE), the mean absolute error was 0.41 eV (46% of the mean size) in rev-vdW-DF2, 0.50 (55%) in r²SCAN+rVV10, 0.35 (39%) in optB88-vdW and 0.16 (18%) in RPBE. On average rev-vdW-DF2 put the 7 from the gas 0.56 eV (77%) too low, the 5 splittings on the surface 0.29 eV (31%) too low and the 3 recombinations 0.28 eV (22%) too high. In rev-vdW-DF2, 29 differences between them of over 0.2 eV (0.87 on average) were 58% off, and 86% had the right sign. So rev-vdW-DF2 missed our pass mark (0.2 eV and 25%, with differences under 50% off and 85% right in sign). RPBE met it. Trends between faces are barely tested. No measured case had a halogen, a precursor or a large ligand, or was on Mo or a silicide.", "In all 26 whole reactions that were checked against tabulated enthalpies (of metal halides, carbonyls and RuO₄), all four methods put the way from the gaseous precursor to the film too far uphill, by a mean 1.6 to 1.9 eV a molecule (47% to 57% of the mean size). Their spread doesn't show this error, and how it's shared among the steps is unknown.", "A random 162 steps were searched again on PET-MAD alone, about three times as hard and from another seed. In rev-vdW-DF2 its top was over 0.1 eV lower (about 14% of a typical barrier) in 24, and that much higher in 11. Only 10 of the lower ones were converged saddles that lead to the products, and those were at most 0.5 eV lower.", "As a test of the program alone, VASP made r²SCAN+rVV10 single points on the same structures for 1099 steps of smaller fragments without spin. Its barriers differed from our DFT code's by a mean 0.004 eV (0.6% of their mean size), and by at most 0.03."], "outcome": "The top is a saddle that was converged on DFT's forces, with a negative curvature along its mode. DFT relaxations from its two sides gave the structures before and after it. Those could stop at 0.05 eV/Å, so either may be a shelf and no true minimum.", "top_above_the_reactants_eV": {"rev-vdW-DF2": 0.4, "r²SCAN+rVV10": 0.27, "optB88-vdW": 0.47, "RPBE": 1.74, "range": "1.47 eV, 204% of their mean size (0.20 eV without RPBE)"}, "reaction_energy_eV": {"rev-vdW-DF2": -0.97, "r²SCAN+rVV10": -0.99, "optB88-vdW": -1.04, "RPBE": -1.3, "range": "0.33 eV, 31% of their mean size (0.07 eV without RPBE)", "signs": "agree"}, "rates": {"about": "By transition-state theory, at kT/h over the highest in free energy of the top and the two sides, with no tunnelling, diffusion or count of equivalent paths. Where two fragments meet, a constant is per site, and is to be multiplied by both coverages. The adsorbate's atoms vibrate harmonically on a rigid slab, with imaginary modes and those under 50 cm⁻¹ raised to that, which understates the entropy of what is loosely bound.", "°C": [200, 300, 400], "forward": {"rev-vdW-DF2_zero_point_change_to_the_top_eV": -0.04, "rev-vdW-DF2_prefactor_over_the_top_at_300_°C_per_s": "1.9e+10", "log10_rate_constant_per_s": {"rev-vdW-DF2": [6.5, 7.1, 7.5], "r²SCAN+rVV10": [7.8, 8.2, 8.4], "optB88-vdW": [5.8, 6.5, 7.0], "RPBE": [-7.7, -4.7, -2.5], "range": [15.5, 12.9, 10.9], "range_without_RPBE": [2.0, 1.7, 1.4]}}, "backward": {"rev-vdW-DF2_zero_point_change_to_the_top_eV": -0.11, "rev-vdW-DF2_prefactor_over_the_top_at_300_°C_per_s": "6.1e+09", "log10_rate_constant_per_s": {"rev-vdW-DF2": [-3.6, -1.3, 0.3], "r²SCAN+rVV10": [-2.4, -0.4, 1.1], "optB88-vdW": [-5.0, -2.5, -0.7], "RPBE": [-21.3, -16.0, -12.2], "range": [18.9, 15.6, 13.3], "range_without_RPBE": [2.6, 2.1, 1.8]}}}, "in_rev-vdW-DF2": {"apart": {"Ta(N(CH3)2)5(NH3)*": "H to 1 Ta (×2); C to 1 Ta; N to 1 Ta", "Ta(HN(CH3)2)(N(CH3)2)4(NH2)*": "N to 1 Ta"}, "along_the_path": {"before": {"eV_against_the_top_on_the_structures_mesh": -0.27, "parting_N47–H49_Å": 1.02, "forming_N33–H49_Å": 2.33, "bonded": "Ta to 1 N and 2 Ta; N to 1 Ta (×2); C to 1 Ta; H to 1 Ta"}, "top": {"eV_against_the_top_on_the_structures_mesh": 0.0, "parting_N47–H49_Å": 1.23, "forming_N33–H49_Å": 1.38, "bonded": "Ta to 1 N and 2 Ta; N to 1 Ta (×2); C to 1 Ta; H to 1 Ta (×2)"}, "after": {"eV_against_the_top_on_the_structures_mesh": -0.92, "parting_N47–H49_Å": 2.42, "forming_N33–H49_Å": 1.03, "bonded": "Ta to 1 N and 2 Ta; N to 1 Ta (×2); C to 1 Ta; H to 1 Ta"}}, "at_the_top": {"bonds_to_the_slab_Å": {"Ta1–N(s)": [2.21], "Ta1–Ta(s)": [3.35, 3.54], "N15–Ta(s)": [2.32], "C16–Ta(s)": [2.6], "H19–Ta(s)": [2.07], "H22–Ta(s)": [2.21], "N42–Ta(s)": [2.19]}, "own_bonds_Å": {"Ta1–N6": 2.07, "C2–N6": 1.46, "N6–C7": 1.46, "Ta1–N15": 2.33, "C11–N15": 1.48, "N15–C16": 1.46, "C16–H19": 1.17, "C20–H22": 1.17, "Ta1–N24": 2.12, "C20–N24": 1.43, "N24–C25": 1.46, "Ta1–N33": 2.41, "C29–N33": 1.46, "N33–C34": 1.46, "Ta1–N42": 2.36, "C38–N42": 1.49, "N42–C43": 1.48, "Ta1–N47": 2.26, "N47–H49": 1.23}, "bader_charge_e": -0.27, "bader_charges_e": {"Ta1": 2.49, "C2": 0.31, "N6": -1.08, "C7": 0.33, "C11": 0.28, "N15": -1.12, "C16": 0.18, "C20": 0.31, "N24": -1.09, "C25": 0.33, "C29": 0.34, "N33": -1.1, "C34": 0.33, "C38": 0.26, "N42": -1.18, "C43": 0.29, "N47": -1.15}, "work_function_eV": {"clean": 4.27, "with_it": 3.32}, "d_band_centre_of_the_bonded_atoms_when_clean_eV": 0.83, "largest_move_of_a_slab_atom_Å": 0.22, "wavenumbers_cm-1": "975i 39 58 65 81 95 97 121 128 137 139 157 164 174 185 193 195 207 214 226 232 234 246 249 250 268 269 279 282 289 297 303 311 317 329 337 362 368 384 391 394 401 426 446 465 481 490 515 536 547 553 595 604 713 729 876 905 912 922 941 989 1012 1016 1021 1024 1037 1047 1055 1066 1075 1082 1087 1093 1099 1110 1113 1116 1118 1120 1129 1175 1195 1199 1205 1211 1286 1293 1362 1368 1369 1378 1379 1390 1395 1403 1408 1409 1410 1415 1422 1425 1430 1436 1441 1445 1447 1450 1451 1455 1457 1464 1466 1471 1475 1481 1587 1637 1667 2149 2171 2839 2852 2853 2864 2876 2877 2880 2889 2890 2909 2910 2915 2916 2921 2930 2944 2966 2968 2973 2996 3019 3020 3027 3045 3050 3067 3072 3100 3420 3513", "structure_Å": "Ta1 0.00 0.00 2.36; C2 2.38 -1.99 2.49; H3 2.21 -1.91 1.41; H4 2.28 -3.06 2.77; H5 3.44 -1.73 2.68; N6 1.46 -1.16 3.25; C7 1.95 -1.20 4.63; H8 2.94 -0.69 4.71; H9 2.13 -2.25 4.93; H10 1.27 -0.76 5.36; C11 3.16 0.96 2.05; H12 3.60 0.01 1.70; H13 3.14 0.92 3.15; H14 3.84 1.78 1.75; N15 1.82 1.16 1.47; C16 1.53 2.59 1.62; H17 0.50 2.81 1.30; H18 1.66 2.95 2.66; H19 2.38 3.16 1.06; C20 -2.78 1.20 2.16; H21 -3.01 0.16 2.36; H22 -2.94 1.32 1.01; H23 -3.52 1.83 2.68; N24 -1.43 1.56 2.47; C25 -1.42 2.96 2.88; H26 -2.01 3.13 3.80; H27 -1.88 3.59 2.09; H28 -0.41 3.36 3.04; C29 -1.03 -1.84 5.11; H30 -0.97 -1.70 6.21; H31 -0.15 -2.41 4.80; H32 -1.92 -2.47 4.93; N33 -1.11 -0.55 4.43; C34 -2.29 0.13 4.95; H35 -2.31 0.08 6.06; H36 -2.31 1.19 4.66; H37 -3.24 -0.33 4.61; C38 -0.41 -3.26 2.10; H39 -1.05 -4.12 1.81; H40 -0.25 -3.31 3.19; H41 0.56 -3.37 1.61; N42 -1.07 -2.00 1.68; C43 -2.50 -2.14 2.06; H44 -2.65 -2.02 3.14; H45 -2.86 -3.14 1.75; H46 -3.12 -1.40 1.53; N47 0.62 1.24 4.15; H48 1.59 1.24 4.47; H49 -0.12 0.39 4.65; H50 0.23 2.17 4.28; Ta(s) 1.62 0.51 -0.75; Ta(s) -0.70 -1.67 -0.46; N(s) -0.27 0.23 0.18; Ta(s) 1.42 3.99 -0.57; Ta(s) -4.27 2.12 -0.56"}}, "notes": ["Past the top further bonds part, to give Ta(N(CH3)2)4(NH2)* + HN(CH3)2*, so the path doesn't end at the equation's products, and any backward rate follows only from detailed balance."], "run_times": ["a search for a fragment's poses with the learned potential PET-MAD (218 atoms): 3,337 s on 16 vCPUs (AMD EPYC).", "a search for a step's saddles with the learned potential PET-MAD (218 atoms): 7,249 s on 16 vCPUs (AMD EPYC).", "rev-vdW-DF2 search for a saddle and its ends in our DFT code, with the learned potential PET-MAD choosing the steps (218 atoms): 25,248 s on 16 vCPUs (Intel Xeon).", "rev-vdW-DF2 relaxation of a slab in our DFT code (168 atoms): 202 s on 16 vCPUs (Intel Xeon).", "a run of our DFT code that needed more memory, 2 runs (168 to 218 atoms): 372 to 645 s each on 16 vCPUs (Intel Xeon).", "rev-vdW-DF2 single point on a slab in our DFT code, with a search for lower electronic states, 2 runs (168 to 218 atoms): 668 to 677 s each on 32 vCPUs (AMD EPYC, Intel Xeon).", "r²SCAN+rVV10 single point on a slab in our DFT code, with a search for lower electronic states, 2 runs (168 to 218 atoms): 854 to 951 s each on 16 vCPUs (Intel Xeon).", "optB88-vdW single point on a slab in our DFT code, with a search for lower electronic states, 2 runs (168 to 218 atoms): 178 to 430 s each on 16 vCPUs (AMD EPYC, Intel Xeon).", "RPBE single point on a slab in our DFT code, with a search for lower electronic states, 2 runs (168 to 218 atoms): 192 to 332 s each on 16 vCPUs (AMD EPYC, Intel Xeon).", "rev-vdW-DF2 single point on a slab in our DFT code, with a search for lower electronic states (168 atoms): 150 s on 16 vCPUs (AMD EPYC).", "searches for saddles and their ends with a learned potential, and not DFT (218 atoms): 43 s on one shared H100.", "rev-vdW-DF2 force constants of an adsorbate by finite differences in our DFT code, 9 runs (218 atoms): 3,124 to 9,000 s each on 16 vCPUs (AMD EPYC, Intel Xeon)."]}